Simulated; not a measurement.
{"formula": "SrCa3Ge2", "space_group": "Pmc2_1", "property": "point defect", "of": {"defect": "interstitial Ge"}, "method": {"name": "r²SCAN supercell at one k-point, searched from several starting structures in PBEsol, corrected for its size, and set against HSE06's band edges", "program": "VASP 6.6.1, with our DFT code for the band edges and the permittivity, and pydefect 0.10.1 for the correction"}, "notes": ["Charges from +4 to −2 were calculated, in a supercell of 48 atoms whose images lie 12.0 Å apart. There, at one mean-value k-point, away from Γ, VASP relaxed 26 defect structures with PBEsol, and then, with r²SCAN, the best at each charge that the defect held. A relaxation stops, often at its first step in the second functional, once it is predicted to gain under 4 meV more in the first or 8 meV in the second, and that gain is counted. One that runs out of steps may have up to 50 meV left. The size correction (after Kumagai and Oba) uses a static permittivity of 23 to 26 by axis."], "caution": "Some of these results are doubtful; see the notes after them.", "structure": {"cell": {"a": 4.894, "b": 9.051, "c": 7.909}, "sites": [["Sr", "2a", 0, 0.071, 0], ["Ca", "2a", 0, 0.33, 0.3693], ["Ca", "2b", 0.5, 0.1798, 0.6684], ["Ca", "2b", 0.5, 0.4262, 0.0429], ["Ge", "2a", 0, 0.3563, 0.7557], ["Ge", "2b", 0.5, 0.1489, 0.2795]], "relaxed_in": "r²SCAN", "starting_structure": "a calculated one from the Alexandria database"}, "values": {"host_band_gap_eV": 0.82, "stable_charges": [2, 1, 0, -2], "further_charges_may_be_stable": true, "transition_levels": [{"charges": "+2/+1", "above_valence_band_eV": 0.08, "below_conduction_band_eV": 0.74}, {"charges": "+1/0", "above_valence_band_eV": 0.42, "below_conduction_band_eV": 0.4}, {"charges": "0/-2", "above_valence_band_eV": 0.81, "below_conduction_band_eV": 0.01}], "formation_energy_with_fermi_level_at_valence_band_top_eV": {"+3": 2.25, "+2": 1.27, "+1": 1.35, "0": 1.76, "-1": 2.63, "-2": 3.38}, "formation_energy_with_fermi_level_in_mid_gap_eV": 1.75, "growth_for_these_energies": {"favours_the_defect": "most", "chemical_potentials_from_elements_at_0_K_eV": {"Ge": -0.86}, "in_equilibrium_with": ["the phases into which the crystal would decompose, in its place", "solid Ca₂Ge from the Materials Project", "solid CaGe from the Materials Project"]}, "opposite_growth": {"chemical_potentials_from_elements_at_0_K_eV": {"Ge": -2.17}, "in_equilibrium_with": ["the phases into which the crystal would decompose, in its place", "elemental Ca", "solid Ca₂Ge from the Materials Project"], "adds_to_formation_energy_eV": 1.31}, "unpaired_electrons": {"+2": 0, "+1": 1, "0": 0, "-2": 0}, "capture_of_a_carrier": {"charge_before": 0, "captures": "hole", "zero_phonon_line_eV": 0.42, "relaxation_energy_eV": 0.14, "mean_phonon_energy_meV": 24, "huang_rhys_factor": 5.9, "classical_barrier_to_nonradiative_capture_eV": 0.14, "emission_peak_if_radiative_eV": 0.28, "emission_width_at_300_K_eV": 0.21}}, "ground_state": {"method": "r²SCAN", "program": "our DFT code", "energy_above_hull_meV_per_atom": 6, "magnetic_order": "none"}, "notes_on_the_results": {"notes": ["Aligned by the mean electrostatic potential, HSE06's valence-band top lies 0.09 eV below r²SCAN's, and its conduction-band bottom 0.04 eV above r²SCAN's, whose gap is 0.69 eV with the supercell's settings. Unless it is said below, a deep level stays put while those edges move, so its depth changes by that edge's shift.", "The level (0/−2) takes more than one electron at once, but there the charge −1 lies 0.06 eV higher, so near that a negative U isn't shown.", "At a charge of +2, it has 2 Ge at 2.43 to 2.59 Å and 3 Ca at 2.79 to 2.92 Å. At a charge of +1, with one unpaired electron and 35% of the atoms' spin on one Ge, it has 2 Ge at 2.46 to 2.64 Å and 4 Ca at 2.80 to 2.97 Å. At a charge of 0, it has 2 Ge at 2.51 to 2.68 Å, 4 Ca at 2.79 to 2.91 Å and 1 Sr at 2.99 Å. At a charge of −2, it has 1 Ge at 2.44 Å and 1 Ca at 2.71 Å, and one Ge atom has moved 1.0 Å away from it.", "These energies put the crystal 6 meV per atom above its competing phases of other formulas, which is within the functional's error, so it is taken as level with them, which narrows the chemical potentials' range or fixes them. From its element at 0 K, whatever else that would form, it costs 0.86 eV less.", "At a charge of 0 the defect can capture a hole from the valence-band top, which frees 0.42 eV. The atoms then move, by 1.5 amu^½ Å in mass-weighted distance, and give 0.14 eV to phonons, so the emission peaks at 0.28 eV. Of that relaxation, 0.06 eV is the correction for the cell's size, mostly for the ions' polarisation beyond it. The motion and its forces are only those within the cell. By the forces that set off that motion, the phonons' mean energy is 24 meV, and so the Huang–Rhys factor is 5.9. That makes the band 0.13 eV wide at half its height in the cold, and 0.21 eV at 300 K. The two states' parabolas cross 0.14 eV up, which is the classical barrier to capture without light. Any error in HSE06's gap passes into these energies. Stiff modes rule the phonons' mean energy, so the Huang–Rhys factor is a lower bound. In our tests in GaN, this method's emission peaks were 0.15 to 0.9 eV too low.", "That near the valence-band top, and at so high a charge, (+2/+1) may not lie in the gap at all, given the error of the correction for the cell's size. That near the conduction-band bottom, and at so high a charge, (0/−2) may not lie in the gap at all, given the error of the correction for the cell's size. Not every starting structure settled in the search for a distortion that traps an electron at a charge of +2, so a lower state at a charge of +1 may have been missed.", "With the Fermi level at the valence-band top, the formation energy is 2.60 eV at a charge of +4. By these runs that charge is never stable, and in a larger cell the defect may not keep it.", "At a charge of +3, where it isn't stable, the last carriers may be the band's own, which only so small a cell holds near the defect. The level (+2/+1) lies inside r²SCAN's own valence band, and would leave the gap if it moved with that edge to HSE06's. The level (0/−2) lies inside r²SCAN's own conduction band, and would leave the gap if it moved with that edge to HSE06's. Each charge's spin was chosen at a k-point that splits degenerate levels, and in PBEsol unless another came close there, so a higher one may be the true one. Only its likeliest places were calculated, so a lower one may have been missed. Only the nearest neighbours are listed, so longer bonds may be left out.", "The remaining notes are on the crystal's structure and ground state.", "At its size, the gap in r²SCAN is typically 20 to 40% too narrow, by our tests, and can be under half the real one."], "on_the_method": {"known_error": "This sort of defect wasn't checked systematically, but donors' levels deeper than 0.1 eV were 0.4 eV from measured ones on average, and anion vacancies' 0.6 eV; formation energies were 0.5 eV off for Schottky and Frenkel pairs, nearly all in halides, and a like calculation of neutral oxygen vacancies was 0.8 eV off."}}, "run_times": {"this_property": ["Our DFT code, r²SCAN single point (12 atoms, 45 k-points): 31 s on 4 vCPUs (Intel Xeon).", "Our DFT code, HSE06 single point with band energies (12 atoms, 54 k-points, bands at 2 k-points): 3.1 min on 16 vCPUs (AMD EPYC).", "Our DFT code, r²SCAN single point with band energies (12 atoms, 72 k-points, bands at 4 k-points): 28 s on 4 vCPUs (Intel Xeon).", "Our DFT code, r²SCAN DFPT Γ-point phonons, permittivity and Born charges with their ground state (12 atoms, 108 k-points, further k-points of its own for the field's response): 2.1 min on 16 vCPUs (AMD EPYC).", "pydefect, finite-size charge corrections, 28 runs: 2 to 3 s each on 4 vCPUs, summing to 64 s.", "Its runs, timed or not, include those on the perfect crystal, and any on an element, but not those behind its hull of competing phases."]}}